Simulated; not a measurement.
{"material": "Zr₂Pd on c-BN(110)", "family": "contacts to nitride semiconductors", "design": {"semiconductor": "c-BN", "face": "(110)", "contact": "Zr2Pd"}, "name": "Zr₂Pd on c-BN(110)", "semiconductor": "c-BN", "semiconductor_face": "(110)", "contact": "Zr2Pd", "contact_structure": "relaxed from COD 1522408", "contact_space_group": "I4/mmm", "spin": "none, so any magnetic order is left out", "terminating_element": null, "segregated_element": null, "method": "Periodic cells of alternating semiconductor and contact, each with two interfaces and its own orientation of the contact, which takes the strain. The learned potential PET-MAD chose each cell's endings and arrangement. Our DFT code then relaxed all but the semiconductor's middle in r²SCAN (PAW, 480 eV). A barrier joins r²SCAN's Fermi level to the bulk's HSE06 band edges through the electrostatic potential in that middle, with spin–orbit coupling in the valence edge. It and the interface energy are means of the cell's two interfaces. The interface energy is against the bulk semiconductor and the strained contact, whose strain energy is the learned potential's, at the chemical potentials given, which are in the middle of any range that is left free, and against the pure element for any added atoms. That with no reservoir has each cell at the potentials that favour it least, of those that the two crystals allow. A relaxation has settled once its forces are under 0.12 eV/Å and the next step promises under 0.03 eV, or once they are under 0.35 eV/Å and two steps have gained under 0.03 eV.", "check_against_measurements": {"summary": "This method failed its comparison with measurements on such contacts. Against published electron barriers of 13 contacts on GaN and AlN, it was 1.16 eV off (root mean square), though studies of n-type and p-type layers differ by more than that among themselves. Within one study, the difference between two contacts was 1.00 eV off, which is worse than the 0.42 eV of predicting none. AlGaN₂, BN, most compounds and interface energies are unchecked. That comparison came before the search was made to favour stoichiometric faces, and a rerun of most of its cases was still worse than predicting none. The calculated gaps of GaN and AlN are 3.15 and 5.61 eV, against a measured 3.43 (Liu et al., MRS Proceedings) and 6.02 (Physical Review B 82, 075208, 2010). So these values are this method's, and aren't known to be a real contact's.", "properties": {}}, "notes": ["with one cell, the barrier is that of the arrangement found, and another search could give a different one", "every interface is clean and at 0 K; the search lets the outer 3 to 4 Å of each crystal mix, which for a reactive metal can take up most or all of the contact, as that may be only 11 Å thick", "the search is short and can miss the lowest arrangement, and the barriers have no image lowering or band bending", "the k-mesh is shifted to leave out the zone's centre, so states at a band's very edge aren't sampled; a negative barrier means that the Fermi level lies in the band, and its size is rough", "VASP supplied the band edges' small steps from the k-mesh to the true extrema, and the spin–orbit shift", "in choosing the cells, any more or less N than a stoichiometric face has was priced at whichever end of the semiconductor's range of chemical potentials favours it least"], "electron_barrier_eV": 3.05, "hole_barrier_eV": 2.73, "hse06_band_gap_eV": 5.78, "interface_energy_J_per_m2": 2.21, "interface_energy_with_no_reservoir_J_per_m2": 2.75, "values_are": "means over the cells", "cells_without_a_result": 0, "barrier_standard_error_eV": 0.27, "barrier_standard_error_is": "from the 0.27 eV by which such a contact's cells usually scatter", "chemical_potentials_against_the_elements_eV": {"B": -1.32, "N": -1.32, "Zr": -0.38, "Pd": -0.75}, "cells": [{"contact_face": "(001)", "contact_strains_percent": [2.8, -3.0], "area_angstrom2": 55.4, "formula": "B88N90Pd16Zr29", "electron_barrier_eV": 3.05, "hole_barrier_eV": 2.73, "interface_energy_J_per_m2": 2.21, "rough_electron_barriers_at_the_semiconductors_upper_and_lower_faces_from_the_field_in_its_middle_eV": [3.3, 2.79], "k_mesh": [4, 4, 1], "largest_force_eV_per_angstrom": 0.264, "relaxation_settled": true, "thickest_mixed_layer_angstrom": 0.0, "contact_atoms": 45, "contact_atoms_over_3.6_angstrom_from_the_semiconductors": 31, "structure_from_the_learned_potential": {"lattice_angstrom": [[0.0, 7.227, 0.0], [-7.665, 0.0, 0.0], [2.973, 3.306, 35.757]], "species": ["Pd", "Pd", "Pd", "Pd", "Pd", "Pd", "Zr", "Zr", "Zr", "Zr", "N", "N", "N", "N", "N", "B", "B", "B", "N", "B", "B", "B", "N", "B", "N", "N", "N", "B", "B", "N", "B", "N", "B", "B", "N", "B", "B", "B", "N", "N", "N", "N", "B", "N", "B", "B", "B", "N", "N", "N", "N", "B", "N", "B", "B", "B", "B", "N", "N", "N", "N", "N", "N", "N", "B", "B", "B", "B", "B", "B", "N", "N", "N", "N", "N", "N", "B", "B", "B", "B", "B", "B", "N", "N", "N", "N", "N", "N", "B", "B", "B", "B", "B", "B", "N", "N", "N", "N", "N", "N", "B", "B", "B", "B", "B", "B", "N", "N", "N", "N", "N", "N", "B", "B", "B", "B", "B", "B", "N", "N", "N", "N", "N", "N", "B", "B", "B", "B", "B", "B", "N", "N", "N", "B", "N", "N", "B", "N", "B", "B", "B", "B", "N", "N", "B", "N", "N", "N", "B", "N", "B", "B", "B", "B", "B", "B", "B", "N", "N", "B", "N", "N", "N", "B", "N", "B", "N", "B", "B", "N", "B", "N", "N", "N", "B", "N", "B", "B", "B", "B", "B", "N", "B", "N", "N", "N", "N", "N", "Zr", "Zr", "Zr", "Zr", "Zr", "Pd", "Pd", "Pd", "Pd", "Pd", "Zr", "Zr", "Zr", "Zr", "Zr", "Zr", "Zr", "Zr", "Zr", "Zr", "Pd", "Pd", "Pd", "Pd", "Pd", "Zr", "Zr", "Zr", "Zr", "Zr", "Zr", "Zr", "Zr", "Zr", "Zr"], "cartesian_positions_angstrom": [[-6.966, 1.953, -12.081], [-0.892, 4.426, -12.067], [-3.691, 3.299, -11.781], [-2.601, 0.479, -11.708], [-4.982, 6.193, -11.622], [-7.711, 6.805, -10.653], [-6.382, 4.282, -10.337], [-5.026, 1.432, -10.195], [-1.263, 2.251, -10.156], [-2.639, 5.262, -10.097], [-1.315, 4.463, -8.312], [-6.338, 0.823, -8.303], [-1.268, 0.894, -8.3], [-3.865, 0.823, -8.302], [-3.825, 4.49, -8.29], [-5.099, 3.635, -8.285], [-7.675, 3.656, -8.268], [-7.651, 0.101, -8.221], [-6.384, 4.478, -8.241], [-2.549, 0.1, -8.188], [-2.571, 3.653, -8.19], [-5.108, 0.102, -8.012], [-0.006, 6.302, -7.08], [-1.279, 5.406, -7.042], [-7.661, 2.682, -7.039], [-2.552, 6.301, -7.05], [-5.098, 2.686, -7.039], [-3.823, 5.394, -7.028], [-6.399, 5.4, -7.021], [-2.564, 2.651, -7.03], [-6.377, 1.822, -7.01], [-5.107, 6.266, -7.022], [-1.268, 1.798, -6.998], [-3.841, 1.802, -6.994], [-1.281, 4.508, -5.758], [-0.003, 3.606, -5.74], [-0.003, -0.008, -5.74], [-5.114, 3.61, -5.738], [-1.276, 0.889, -5.746], [-3.833, 4.508, -5.753], [-6.39, 0.892, -5.748], [-6.397, 4.507, -5.743], [-2.554, -0.005, -5.726], [-3.835, 0.893, -5.738], [-2.559, 3.605, -5.731], [-5.109, -0.008, -5.7], [-1.28, 5.415, -4.47], [-0.002, 6.311, -4.483], [-0.008, 2.699, -4.477], [-5.112, 2.702, -4.476], [-2.561, 2.699, -4.473], [-3.834, 5.406, -4.465], [-2.562, 6.307, -4.476], [-1.282, 1.802, -4.463], [-6.394, 5.408, -4.464], [-3.836, 1.804, -4.454], [-6.392, 1.808, -4.461], [-5.114, 6.307, -4.466], [-1.278, 4.517, -3.194], [-1.278, 0.903, -3.194], [-6.387, 4.517, -3.194], [-6.387, 0.903, -3.194], [-3.832, 4.517, -3.194], [-3.832, 0.903, -3.194], [0.0, 0.0, -3.194], [0.0, 3.613, -3.194], [-5.11, 0.0, -3.194], [-5.11, 3.613, -3.194], [-2.555, 0.0, -3.194], [-2.555, 3.613, -3.194], [0.0, 6.323, -1.916], [0.0, 2.71, -1.916], [-5.11, 6.323, -1.916], [-5.11, 2.71, -1.916], [-2.555, 6.323, -1.916], [-2.555, 2.71, -1.916], [-6.387, 1.807, -1.916], [-6.387, 5.42, -1.916], [-3.832, 1.807, -1.916], [-3.832, 5.42, -1.916], [-1.278, 1.807, -1.916], [-1.278, 5.42, -1.916], [-6.387, 0.903, -0.639], [-6.387, 4.517, -0.639], [-3.832, 0.903, -0.639], [-3.832, 4.517, -0.639], [-1.278, 0.903, -0.639], [-1.278, 4.517, -0.639], [-5.11, 3.613, -0.639], [-5.11, 7.227, -0.639], [-2.555, 3.613, -0.639], [-2.555, 7.227, -0.639], [0.0, 3.613, -0.639], [0.0, 7.227, -0.639], [-5.11, 2.71, 0.639], [-5.11, 6.323, 0.639], [-2.555, 2.71, 0.639], [-2.555, 6.323, 0.639], [-7.665, 2.71, 0.639], [-7.665, 6.323, 0.639], [-3.832, 5.42, 0.639], [-3.832, 1.807, 0.639], [-1.278, 5.42, 0.639], [-1.278, 1.807, 0.639], [-6.387, 5.42, 0.639], [-6.387, 1.807, 0.639], [-3.832, 4.517, 1.916], [-3.832, 0.903, 1.916], [-1.278, 4.517, 1.916], [-1.278, 0.903, 1.916], [-6.387, 4.517, 1.916], [-6.387, 0.903, 1.916], [-2.555, 0.0, 1.916], [-2.555, 3.613, 1.916], [0.0, 0.0, 1.916], [0.0, 3.613, 1.916], [-5.11, 0.0, 1.916], [-5.11, 3.613, 1.916], [-2.555, 6.323, 3.194], [-2.555, 2.71, 3.194], [0.0, 6.323, 3.194], [0.0, 2.71, 3.194], [-5.11, 6.323, 3.194], [-5.11, 2.71, 3.194], [-1.278, 1.807, 3.194], [-1.278, 5.42, 3.194], [-6.387, 1.807, 3.194], [-6.387, 5.42, 3.194], [-3.832, 1.807, 3.194], [-3.832, 5.42, 3.194], [-1.275, 4.515, 4.469], [-3.849, 0.9, 4.472], [-6.386, 4.511, 4.474], [-5.12, -0.004, 4.465], [-1.287, 0.902, 4.472], [-6.397, 0.897, 4.469], [-0.011, 0.003, 4.465], [-3.83, 4.511, 4.473], [-7.663, 3.614, 4.468], [-2.552, 3.613, 4.465], [-2.566, 0.004, 4.47], [-5.106, 3.612, 4.467], [-5.113, 6.325, 5.744], [-7.67, 6.323, 5.736], [-1.284, 5.422, 5.737], [-5.125, 2.71, 5.736], [-2.562, 2.71, 5.737], [-2.557, 6.326, 5.74], [-6.4, 1.809, 5.735], [-7.676, 2.714, 5.748], [-3.842, 1.808, 5.743], [-6.388, 5.418, 5.751], [-1.286, 1.803, 5.75], [-3.833, 5.421, 5.748], [-2.564, 3.616, 6.987], [-7.678, 0.002, 6.991], [-5.106, 0.0, 7.008], [-1.283, 4.513, 7.011], [-6.404, 0.893, 7.022], [-7.667, 3.628, 7.009], [-3.829, 0.894, 7.02], [-1.282, 0.908, 7.038], [-6.393, 4.526, 7.043], [-5.127, 3.611, 7.03], [-3.849, 4.506, 7.037], [-2.555, -0.008, 7.041], [-5.126, 2.673, 8.241], [-6.386, 1.838, 8.249], [-1.29, 5.438, 8.267], [-2.554, 6.288, 8.271], [-3.859, 1.824, 8.269], [-2.566, 2.705, 8.283], [-0.005, 6.31, 8.292], [-5.096, 6.329, 8.299], [-3.809, 5.434, 8.31], [-7.657, 2.715, 8.321], [-1.292, 1.806, 8.331], [-6.359, 5.408, 8.337], [-2.54, 3.744, 9.367], [-0.022, 0.109, 9.397], [-5.11, 0.135, 9.496], [-1.262, 4.489, 9.536], [-7.633, 3.738, 9.528], [-3.996, 1.124, 9.609], [-1.215, 0.938, 9.616], [-6.427, 0.859, 9.638], [-6.42, 4.59, 9.657], [-3.664, 4.638, 9.693], [-4.93, 3.056, 10.458], [-2.848, 6.887, 10.458], [-6.231, 6.003, 11.288], [-0.17, 1.492, 11.413], [-1.774, 4.12, 11.608], [-1.087, 6.47, 12.874], [-6.715, 3.675, 12.859], [-2.508, 1.903, 12.946], [-4.08, 5.224, 12.916], [-5.43, 0.845, 13.031], [-1.619, 4.31, 14.753], [-0.113, 1.487, 14.634], [-6.304, 5.833, 14.631], [-4.624, 2.963, 14.546], [-3.188, -0.058, 14.654], [-3.962, 5.065, 16.718], [-2.41, 2.146, 16.721], [-0.875, 6.529, 16.732], [-6.973, 3.64, 16.708], [-5.471, 0.754, 16.669], [-6.2, 5.836, 18.451], [-4.701, 2.879, 18.381], [-3.261, 0.008, 18.433], [-1.671, 4.342, 18.38], [-0.038, 1.475, 18.408], [-3.941, 5.045, 20.151], [-2.408, 2.206, 20.094], [-0.882, 6.53, 20.07], [-6.996, 3.613, 20.092], [-5.468, 0.752, 20.166], [-6.309, 5.704, 22.106], [-4.69, 2.868, 22.311], [-3.088, 0.079, 22.132], [-1.658, 4.377, 22.18], [-0.106, 1.511, 22.188]]}, "structure_relaxed_in_r2scan": {"lattice_angstrom": [[0.0, 7.227, 0.0], [-7.665, 0.0, 0.0], [3.037, 3.211, 35.693]], "species": ["Pd", "Pd", "Pd", "Pd", "Pd", "Pd", "Zr", "Zr", "Zr", "Zr", "N", "N", "N", "N", "N", "B", "B", "B", "N", "B", "B", "B", "N", "B", "N", "N", "N", "B", "B", "N", "B", "N", "B", "B", "N", "B", "B", "B", "N", "N", "N", "N", "B", "N", "B", "B", "B", "N", "N", "N", "N", "B", "N", "B", "B", "B", "B", "N", "N", "N", "N", "N", "N", "N", "B", "B", "B", "B", "B", "B", "N", "N", "N", "N", "N", "N", "B", "B", "B", "B", "B", "B", "N", "N", "N", "N", "N", "N", "B", "B", "B", "B", "B", "B", "N", "N", "N", "N", "N", "N", "B", "B", "B", "B", "B", "B", "N", "N", "N", "N", "N", "N", "B", "B", "B", "B", "B", "B", "N", "N", "N", "N", "N", "N", "B", "B", "B", "B", "B", "B", "N", "N", "N", "B", "N", "N", "B", "N", "B", "B", "B", "B", "N", "N", "B", "N", "N", "N", "B", "N", "B", "B", "B", "B", "B", "B", "B", "N", "N", "B", "N", "N", "N", "B", "N", "B", "N", "B", "B", "N", "B", "N", "N", "N", "B", "N", "B", "B", "B", "B", "B", "N", "B", "N", "N", "N", "N", "N", "Zr", "Zr", "Zr", "Zr", "Zr", "Pd", "Pd", "Pd", "Pd", "Pd", "Zr", "Zr", "Zr", "Zr", "Zr", "Zr", "Zr", "Zr", "Zr", "Zr", "Pd", "Pd", "Pd", "Pd", "Pd", "Zr", "Zr", "Zr", "Zr", "Zr", "Zr", "Zr", "Zr", "Zr", "Zr"], "cartesian_positions_angstrom": [[-6.832, 2.045, -12.14], [-0.794, 4.517, -12.087], [-3.532, 3.303, -11.688], [-2.47, 0.518, -11.938], [-4.932, 6.276, -11.833], [-7.605, 6.845, -10.678], [-6.272, 4.408, -10.338], [-5.035, 1.485, -10.137], [-1.082, 2.164, -10.155], [-2.516, 5.485, -10.105], [-1.331, 4.428, -8.356], [-6.326, 0.865, -8.291], [-1.271, 0.952, -8.281], [-3.87, 0.851, -8.298], [-3.811, 4.515, -8.298], [-5.102, 3.645, -8.298], [-7.652, 3.652, -8.293], [-7.662, 0.107, -8.341], [-6.383, 4.502, -8.244], [-2.536, 0.06, -8.32], [-2.584, 3.739, -8.085], [-5.107, 0.142, -7.984], [-0.01, 6.32, -7.097], [-1.282, 5.44, -7.054], [-7.657, 2.704, -7.036], [-2.546, 6.329, -7.032], [-5.104, 2.707, -7.028], [-3.816, 5.427, -7.038], [-6.404, 5.421, -7.052], [-2.568, 2.685, -7.024], [-6.377, 1.83, -7.032], [-5.108, 6.294, -7.005], [-1.266, 1.81, -7.028], [-3.847, 1.812, -7.02], [-1.276, 4.516, -5.767], [0.008, 3.617, -5.752], [-0.007, 0.004, -5.765], [-5.112, 3.621, -5.749], [-1.276, 0.906, -5.743], [-3.83, 4.522, -5.742], [-6.389, 0.901, -5.749], [-6.39, 4.524, -5.746], [-2.548, 0.002, -5.749], [-3.835, 0.902, -5.74], [-2.559, 3.623, -5.723], [-5.112, 0.006, -5.703], [-1.278, 5.42, -4.475], [-0.004, 6.321, -4.483], [-0.0, 2.71, -4.473], [-5.111, 2.71, -4.472], [-2.555, 2.71, -4.469], [-3.829, 5.42, -4.465], [-2.554, 6.324, -4.472], [-1.274, 1.805, -4.469], [-6.393, 5.417, -4.471], [-3.834, 1.808, -4.465], [-6.391, 1.807, -4.469], [-5.11, 6.32, -4.463], [-1.278, 4.517, -3.194], [-1.278, 0.903, -3.194], [-6.387, 4.517, -3.194], [-6.387, 0.903, -3.194], [-3.832, 4.517, -3.194], [-3.832, 0.903, -3.194], [0.0, 0.0, -3.194], [0.0, 3.613, -3.194], [-5.11, 0.0, -3.194], [-5.11, 3.613, -3.194], [-2.555, 0.0, -3.194], [-2.555, 3.613, -3.194], [0.0, 6.323, -1.916], [0.0, 2.71, -1.916], [-5.11, 6.323, -1.916], [-5.11, 2.71, -1.916], [-2.555, 6.323, -1.916], [-2.555, 2.71, -1.916], [-6.387, 1.807, -1.916], [-6.387, 5.42, -1.916], [-3.832, 1.807, -1.916], [-3.832, 5.42, -1.916], [-1.278, 1.807, -1.916], [-1.278, 5.42, -1.916], [-6.387, 0.903, -0.639], [-6.387, 4.517, -0.639], [-3.832, 0.903, -0.639], [-3.832, 4.517, -0.639], [-1.278, 0.903, -0.639], [-1.278, 4.517, -0.639], [-5.11, 3.613, -0.639], [-5.11, 7.227, -0.639], [-2.555, 3.613, -0.639], [-2.555, 7.227, -0.639], [0.0, 3.613, -0.639], [0.0, 7.227, -0.639], [-5.11, 2.71, 0.639], [-5.11, 6.323, 0.639], [-2.555, 2.71, 0.639], [-2.555, 6.323, 0.639], [-7.665, 2.71, 0.639], [-7.665, 6.323, 0.639], [-3.832, 5.42, 0.639], [-3.832, 1.807, 0.639], [-1.278, 5.42, 0.639], [-1.278, 1.807, 0.639], [-6.387, 5.42, 0.639], [-6.387, 1.807, 0.639], [-3.832, 4.517, 1.916], [-3.832, 0.903, 1.916], [-1.278, 4.517, 1.916], [-1.278, 0.903, 1.916], [-6.387, 4.517, 1.916], [-6.387, 0.903, 1.916], [-2.555, 0.0, 1.916], [-2.555, 3.613, 1.916], [0.0, 0.0, 1.916], [0.0, 3.613, 1.916], [-5.11, 0.0, 1.916], [-5.11, 3.613, 1.916], [-2.555, 6.323, 3.194], [-2.555, 2.71, 3.194], [0.0, 6.323, 3.194], [0.0, 2.71, 3.194], [-5.11, 6.323, 3.194], [-5.11, 2.71, 3.194], [-1.278, 1.807, 3.194], [-1.278, 5.42, 3.194], [-6.387, 1.807, 3.194], [-6.387, 5.42, 3.194], [-3.832, 1.807, 3.194], [-3.832, 5.42, 3.194], [-1.275, 4.516, 4.466], [-3.828, 0.903, 4.467], [-6.39, 4.518, 4.472], [-5.104, -0.0, 4.469], [-1.281, 0.905, 4.472], [-6.388, 0.898, 4.463], [-0.005, 0.002, 4.467], [-3.834, 4.513, 4.468], [-7.665, 3.612, 4.473], [-2.555, 3.615, 4.468], [-2.556, -0.006, 4.478], [-5.112, 3.611, 4.473], [-5.11, 6.325, 5.744], [-7.666, 6.322, 5.738], [-1.281, 5.421, 5.74], [-5.114, 2.707, 5.739], [-2.553, 2.708, 5.743], [-2.556, 6.318, 5.75], [-6.387, 1.812, 5.724], [-7.663, 2.711, 5.753], [-3.832, 1.802, 5.747], [-6.384, 5.42, 5.758], [-1.278, 1.806, 5.758], [-3.834, 5.416, 5.75], [-2.555, 3.62, 7.005], [-7.674, 0.005, 6.994], [-5.1, -0.002, 7.02], [-1.276, 4.518, 7.016], [-6.399, 0.899, 7.018], [-7.665, 3.634, 7.023], [-3.825, 0.896, 7.017], [-1.273, 0.911, 7.042], [-6.386, 4.523, 7.039], [-5.117, 3.624, 7.035], [-3.838, 4.505, 7.03], [-2.554, 0.0, 7.053], [-5.135, 2.672, 8.241], [-6.386, 1.894, 8.171], [-1.292, 5.453, 8.288], [-2.558, 6.294, 8.272], [-3.858, 1.825, 8.275], [-2.556, 2.715, 8.318], [-0.003, 6.323, 8.287], [-5.1, 6.339, 8.299], [-3.82, 5.426, 8.314], [-7.648, 2.719, 8.32], [-1.28, 1.812, 8.351], [-6.36, 5.419, 8.347], [-2.539, 3.77, 9.394], [-0.008, 0.131, 9.357], [-5.09, 0.106, 9.531], [-1.258, 4.506, 9.556], [-7.613, 3.697, 9.597], [-4.008, 1.112, 9.583], [-1.184, 0.933, 9.628], [-6.431, 0.735, 9.797], [-6.437, 4.625, 9.667], [-3.684, 4.617, 9.665], [-4.971, 3.03, 10.46], [-2.865, 6.886, 10.438], [-6.012, 5.984, 11.295], [-0.251, 1.545, 11.465], [-1.404, 4.32, 11.676], [-0.484, 6.497, 13.038], [-6.58, 3.689, 12.961], [-2.838, 2.239, 12.469], [-3.906, 5.07, 13.03], [-5.427, 0.834, 13.104], [-1.501, 4.29, 14.734], [0.057, 1.544, 14.684], [-6.039, 5.815, 14.697], [-4.49, 2.912, 14.661], [-2.935, 0.071, 14.373], [-3.745, 5.137, 16.66], [-2.243, 2.14, 16.768], [-0.725, 6.552, 16.618], [-6.827, 3.651, 16.721], [-5.251, 0.745, 16.639], [-6.072, 5.838, 18.343], [-4.564, 2.93, 18.365], [-3.055, 0.009, 18.47], [-1.471, 4.393, 18.315], [0.11, 1.463, 18.351], [-3.791, 5.068, 20.094], [-2.263, 2.245, 20.068], [-0.724, 6.554, 19.985], [-6.841, 3.626, 20.072], [-5.316, 0.766, 20.097], [-6.129, 5.766, 22.027], [-4.548, 2.894, 22.2], [-2.951, 0.09, 22.075], [-1.488, 4.428, 22.105], [0.042, 1.471, 22.116]]}}], "notes_on_the_results": {"notes": ["the search could add or remove atoms at the chemical potentials given, as if from a reservoir, and the interface energy includes what that gained; had the two crystals been their only source, with pure elements left over, the same cells would give 2.75 J/m², or less if those elements reacted in turn"]}, "run_times": ["structure search with the learned potential PET-MAD (223 atoms): 1,249 s on 16 vCPUs (AMD EPYC).", "r²SCAN relaxation in our DFT code (223 atoms): 516 s on 16 vCPUs (AMD EPYC).", "r²SCAN single point in our DFT code (223 atoms): 611 s on 16 vCPUs (AMD EPYC)."]}